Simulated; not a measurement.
{"formula": "CaSn4", "space_group": "Imma", "property": "electric field gradients and quadrupole couplings", "method": {"name": "r²SCAN", "program": "dft", "known_error": "In our tests on 74 crystals, 83 quadrupole couplings of various elements lay typically 10% from the measured ones, and within 25% four times in five, though small ones can be far off."}, "notes": ["The gradients are for atoms at rest. Vzz is the tensor's principal value of largest size. A coupling is the size of eQVzz/h, for the isotope's tabulated quadrupole moment Q (Stone, IAEA, INDC(NDS)-0833, 2021). A site's number counts its element's sites in the structure's order.", "Spin–orbit coupling is left out, which can move the gradients at and beside Sn. In our tests it moved some heavy elements' by next to nothing, and Bi's in Bi₂Se₃ by over half.", "The remaining notes are on the crystal's structure and ground state.", "r²SCAN puts grey tin, the reference for Sn, about 0.1 eV per atom too far below white tin, the metal (against the real difference in Mehl et al., arXiv:2010.07168). So a metal's formation energy can be about 0.1 eV too high for each Sn atom, as our fit to measured intermetallics also finds, with a wide scatter. That changes its energy above the hull only where elemental Sn is a competing phase."], "caution": "Some of these results are doubtful; see the notes after them.", "structure": {"cell": {"a": 4.783, "b": 6.715, "c": 17.099}, "sites": [["Ca", "4e", 0, 0.25, 0.3855], ["Sn", "4a", 0, 0, 0], ["Sn", "4e", 0, 0.25, 0.5869], ["Sn", "8h", 0, 0.031, 0.8075]], "relaxed_in": "r²SCAN", "starting_structure": "a calculated one from the Alexandria database"}, "values": {"sites": {"Ca": {"Vzz_1e21_V_per_m2": 1.03, "asymmetry": 0.58, "Vzz_axis": "along c (towards a neighbouring Sn)", "isotope": "43Ca", "quadrupole_coupling_size_MHz": 1.02, "highest_NQR_line_MHz": 0.21}, "Sn1": {"Vzz_1e21_V_per_m2": 7.72, "asymmetry": 0.43}, "Sn2": {"Vzz_1e21_V_per_m2": 8.63, "asymmetry": 0.99}, "Sn3": {"Vzz_1e21_V_per_m2": 8.91, "asymmetry": 0.5}}}, "ground_state": {"method": "r²SCAN", "program": "dft", "energy_above_hull_meV_per_atom": 104, "magnetic_order": "none"}, "notes_on_the_results": {"notes": ["At Sn1, Sn2 and Sn3, a coarser mesh of k-points may change the gradient by up to a quarter, or by 0.04 × 10²¹ V/m² where it is small.", "Where the asymmetry is near 1, Vzz's sign and axis say little.", "The remaining notes are on the crystal's structure and ground state.", "Another structure of this formula, one built by analogy in space group Cmcm, lies 27 meV per atom below the crystal."]}, "run_times": {"this_property": ["r²SCAN single point with electric field gradients, 2 runs (10 atoms): 26 s (800 k-points) and 32 s (1,600 k-points) on 16 vCPUs (Intel Xeon)."]}}